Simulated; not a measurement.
{"material": "monolayer InSe on In(101)", "family": "contacts to monolayer semiconductors", "design": {"channel": "InSe", "contact": "In", "face": null}, "system": "monolayer InSe on In(101)", "channel": "InSe", "contact": "In", "contact_structure": "body-centred tetragonal", "contact_face": "(101)", "method": "One unstrained sheet on a slab of the contact, relaxed in r²SCAN+rVV10 by our DFT code, with 0.1 eV of Gaussian smearing, from a structure that the learned potential PET-MAD had chosen and relaxed. The free sheet's HSE06 band edges, with spin–orbit shifts from r²SCAN in VASP, are placed by the electrostatic potential at the sheet's innermost atoms. The values are the cells' weighted mean.", "check_against_measurements": {"summary": "Against published spectra of 18 monolayers on clean conductors (such as those of Bruix et al.), hole barriers were 0.20 eV off (root mean square, and 0.64 at worst), and the change from one channel to another 0.13 eV off, while three monolayer transistors' electron barriers (Xing et al. and Liu et al.) were 0.16 to 0.63 eV under the calculated ones. The change from one contact to another is much less sure: in those spectra it was 0.23 eV off, no better than predicting no change (0.20), and in devices, mostly of thicker flakes that were calculated as one sheet, it was 0.34 eV off against 0.42, a gain that rests on one laboratory's series, with only 5 of 14 large calculated changes measured at half their size or more. One more measured contact gave no result, as its relaxation didn't settle. A later comparison, with one spectrum each of MoSSe, WSSe, PtTe₂, phosphorene, arsenene and PbI₂ (such as that of Sakano et al.), was worse: their hole barriers were 0.38 eV off (0.73 for phosphorene), and a change of channel 0.41 eV, against 0.73 for predicting none. Beyond those, only the dichalcogenides of Mo and W, PtSe₂, InSe and GaSe were compared. The other properties, the metallic compounds and most of the other contacts weren't.", "properties": {"electron barrier": {"bar": "missed, with an error of 0.23 eV in a change of contact in spectra, against 0.20 for predicting no change, though it met the bar in devices and, over all the spectra, for a change of channel", "least_change_taken_as_resolved": "0.45 eV"}, "hole barrier": {"bar": "missed, with an error of 0.23 eV in a change of contact in spectra, against 0.20 for predicting no change, though it met the bar in devices and, over all the spectra, for a change of channel", "least_change_taken_as_resolved": "0.45 eV"}}, "failed": {"a barrier's change between two contacts, against spectra": "an error in a change of 0.23 eV, against a bar of 0.40 and 0.20 for predicting no change, though it beat that against devices"}}, "limits": "This is an ideal, clean and static contact to an undoped sheet, unlike a metal that is evaporated straight onto one. The free sheet's edges are moved rigidly, which leaves out the contact's screening of the gap and the mixing of their states. Barriers read from transistors can be far lower. Only Fe, Co and Ni have spin, and no charge density wave is looked for. The sheet can shift one thin slab's work function by up to about 0.3 eV.", "definitions": "The electron barrier is the sheet's conduction edge less the Fermi level, and the hole barrier the Fermi level less its valence edge. The spacing is between the two facing planes of atoms. The work of separation parts the two without letting either relax.", "free_sheet": {"lattice_A": [4.007, 4.007], "ionisation_energy_eV": 6.473, "electron_affinity_eV": 4.061}, "values": {"electron_barrier_eV": 0.139, "hole_barrier_eV": 2.273, "work_function_of_slab_underside_eV": 3.93, "vacuum_level_change_on_adding_sheet_eV": 0.32, "rigid_work_of_separation_J_per_m2": 0.355, "spacing_between_outer_planes_A": 3.214}, "cells": [{"contact_thickness": "4 planes", "contact_strains": [0.0386, -0.0255], "area_A2": 125.15, "weight": 0.5, "values": {"electron_barrier_eV": 0.148, "hole_barrier_eV": 2.264, "work_function_of_slab_underside_eV": 3.951, "vacuum_level_change_on_adding_sheet_eV": 0.298, "rigid_work_of_separation_J_per_m2": 0.349, "spacing_between_outer_planes_A": 3.24}, "largest_force_eV_per_A": 0.037, "structure_from_learned_potential": {"cell_A": [[12.021, 0.0, 0.0], [-6.011, 10.411, 0.0], [0.0, 0.0, 30.614]], "symbols": ["In", "In", "Se", "Se", "In", "In", "Se", "Se", "In", "In", "Se", "Se", "In", "In", "Se", "Se", "In", "In", "Se", "Se", "In", "In", "Se", "Se", "In", "In", "Se", "Se", "In", "In", "Se", "Se", "In", "In", "Se", "Se", "In", "In", "In", "In", "In", "In", "In", "In", "In", "In", "In", "In", "In", "In", "In", "In", "In", "In", "In", "In", "In", "In", "In", "In", "In", "In", "In", "In", "In", "In", "In", "In", "In", "In", "In", "In", "In", "In", "In", "In", "In", "In", "In", "In", "In", "In", "In", "In", "In", "In", "In", "In"], "positions_A": [[0.397, 0.182, 22.334], [0.395, 0.163, 19.522], [0.397, 2.494, 23.614], [0.408, 2.488, 18.209], [-1.607, 3.652, 22.336], [-1.601, 3.627, 19.532], [-1.611, 5.966, 23.614], [-1.604, 5.955, 18.237], [-3.614, 7.121, 22.332], [-3.631, 7.112, 19.525], [-3.61, 9.435, 23.61], [-3.612, 9.417, 18.196], [4.401, 0.184, 22.326], [4.396, 0.179, 19.517], [4.404, 2.494, 23.611], [4.404, 2.488, 18.189], [2.401, 3.653, 22.334], [2.411, 3.639, 19.527], [2.399, 5.967, 23.614], [2.395, 5.963, 18.212], [0.394, 7.125, 22.339], [0.403, 7.126, 19.537], [0.395, 9.442, 23.609], [0.392, 9.432, 18.207], [8.409, 0.186, 22.326], [8.42, 0.18, 19.514], [8.408, 2.496, 23.61], [8.419, 2.494, 18.197], [6.405, 3.652, 22.327], [6.402, 3.641, 19.518], [6.403, 5.964, 23.61], [6.4, 5.953, 18.195], [4.401, 7.123, 22.331], [4.405, 7.126, 19.52], [4.4, 9.438, 23.608], [4.404, 9.432, 18.187], [-3.733, 8.211, 15.008], [-1.436, 5.803, 15.084], [-0.504, 8.99, 15.034], [-0.049, 0.208, 14.959], [0.865, 3.405, 15.039], [1.805, 6.581, 15.049], [2.714, 9.79, 14.982], [3.191, 1.007, 15.001], [4.122, 4.206, 15.014], [5.051, 7.403, 14.984], [6.423, 1.786, 15.028], [7.367, 4.994, 15.022], [9.656, 2.594, 15.02], [-3.292, 6.363, 12.305], [-0.98, 3.961, 12.305], [-0.055, 7.164, 12.305], [6.418, 8.766, 12.305], [1.332, 1.558, 12.305], [2.256, 4.762, 12.305], [3.181, 7.965, 12.305], [-2.367, 9.567, 12.305], [4.568, 2.359, 12.305], [5.493, 5.563, 12.305], [0.869, 10.368, 12.305], [7.805, 3.16, 12.305], [10.117, 0.758, 12.305], [9.136, 4.718, 9.694], [-0.573, 2.316, 9.694], [0.352, 5.519, 9.694], [6.825, 7.121, 9.694], [-4.272, 10.324, 9.694], [2.664, 3.117, 9.694], [3.588, 6.32, 9.694], [-1.96, 7.922, 9.694], [4.975, 0.714, 9.694], [5.9, 3.918, 9.694], [1.276, 8.723, 9.694], [8.212, 1.515, 9.694], [4.513, 9.524, 9.694], [9.544, 3.074, 7.0], [-0.166, 0.671, 7.0], [0.759, 3.874, 7.0], [7.232, 5.476, 7.0], [-3.865, 8.679, 7.0], [3.07, 1.472, 7.0], [3.995, 4.675, 7.0], [-1.553, 6.277, 7.0], [-0.628, 9.48, 7.0], [6.307, 2.273, 7.0], [1.683, 7.078, 7.0], [2.608, 10.281, 7.0], [4.92, 7.878, 7.0]]}, "structure_after_dft": {"cell_A": [[12.021, 0.0, 0.0], [-6.011, 10.411, 0.0], [0.0, 0.0, 30.614]], "symbols": ["In", "In", "Se", "Se", "In", "In", "Se", "Se", "In", "In", "Se", "Se", "In", "In", "Se", "Se", "In", "In", "Se", "Se", "In", "In", "Se", "Se", "In", "In", "Se", "Se", "In", "In", "Se", "Se", "In", "In", "Se", "Se", "In", "In", "In", "In", "In", "In", "In", "In", "In", "In", "In", "In", "In", "In", "In", "In", "In", "In", "In", "In", "In", "In", "In", "In", "In", "In", "In", "In", "In", "In", "In", "In", "In", "In", "In", "In", "In", "In", "In", "In", "In", "In", "In", "In", "In", "In", "In", "In", "In", "In", "In", "In"], "positions_A": [[0.401, 0.173, 22.318], [0.396, 0.181, 19.533], [0.4, 2.487, 23.594], [0.4, 2.497, 18.229], [-1.603, 3.643, 22.32], [-1.609, 3.637, 19.534], [-1.607, 5.96, 23.588], [-1.61, 5.962, 18.252], [-3.615, 7.116, 22.318], [-3.627, 7.123, 19.534], [-3.606, 9.429, 23.594], [-3.613, 9.432, 18.229], [4.408, 0.177, 22.321], [4.399, 0.185, 19.533], [4.406, 2.489, 23.598], [4.401, 2.492, 18.22], [2.404, 3.642, 22.317], [2.404, 3.648, 19.532], [2.401, 5.957, 23.588], [2.397, 5.969, 18.234], [0.398, 7.121, 22.32], [0.398, 7.129, 19.537], [0.402, 9.433, 23.595], [0.39, 9.436, 18.229], [8.413, 0.182, 22.318], [8.406, 0.184, 19.533], [8.41, 2.495, 23.595], [8.406, 2.496, 18.228], [6.404, 3.646, 22.317], [6.398, 3.647, 19.532], [6.402, 5.96, 23.591], [6.401, 5.961, 18.225], [4.402, 7.12, 22.313], [4.402, 7.128, 19.529], [4.406, 9.432, 23.591], [4.401, 9.442, 18.228], [-3.793, 8.139, 14.986], [-1.421, 5.786, 15.019], [-0.614, 9.009, 14.994], [-0.031, 0.212, 14.976], [0.936, 3.483, 14.986], [1.786, 6.706, 14.997], [2.682, 9.842, 14.984], [3.154, 1.005, 14.99], [4.127, 4.241, 14.977], [5.032, 7.412, 14.987], [6.411, 1.784, 14.999], [7.384, 4.932, 14.998], [9.73, 2.578, 14.982], [-3.292, 6.363, 12.307], [-0.98, 3.961, 12.307], [-0.055, 7.164, 12.307], [6.418, 8.766, 12.307], [1.332, 1.558, 12.307], [2.256, 4.762, 12.307], [3.181, 7.965, 12.307], [-2.367, 9.567, 12.307], [4.568, 2.359, 12.307], [5.493, 5.563, 12.307], [0.869, 10.368, 12.307], [7.805, 3.16, 12.307], [10.117, 0.758, 12.307], [9.136, 4.718, 9.688], [-0.573, 2.316, 9.688], [0.352, 5.519, 9.688], [6.825, 7.121, 9.688], [-4.272, 10.324, 9.688], [2.664, 3.117, 9.688], [3.588, 6.32, 9.688], [-1.96, 7.922, 9.688], [4.975, 0.714, 9.688], [5.9, 3.918, 9.688], [1.276, 8.723, 9.688], [8.212, 1.515, 9.688], [4.513, 9.524, 9.688], [9.544, 3.074, 7.02], [-0.166, 0.671, 7.02], [0.759, 3.874, 7.02], [7.232, 5.476, 7.02], [-3.865, 8.679, 7.02], [3.07, 1.472, 7.02], [3.995, 4.675, 7.02], [-1.553, 6.277, 7.02], [-0.628, 9.48, 7.02], [6.307, 2.273, 7.02], [1.683, 7.078, 7.02], [2.608, 10.281, 7.02], [4.92, 7.878, 7.02]]}}, {"contact_thickness": "5 planes", "contact_strains": [0.0386, -0.0255], "area_A2": 125.15, "weight": 0.5, "values": {"electron_barrier_eV": 0.13, "hole_barrier_eV": 2.282, "work_function_of_slab_underside_eV": 3.909, "vacuum_level_change_on_adding_sheet_eV": 0.342, "rigid_work_of_separation_J_per_m2": 0.361, "spacing_between_outer_planes_A": 3.188}, "largest_force_eV_per_A": 0.01, "structure_from_learned_potential": {"cell_A": [[12.021, 0.0, 0.0], [-6.011, 10.411, 0.0], [0.0, 0.0, 33.318]], "symbols": ["In", "In", "Se", "Se", "In", "In", "Se", "Se", "In", "In", "Se", "Se", "In", "In", "Se", "Se", "In", "In", "Se", "Se", "In", "In", "Se", "Se", "In", "In", "Se", "Se", "In", "In", "Se", "Se", "In", "In", "Se", "Se", "In", "In", "In", "In", "In", "In", "In", "In", "In", "In", "In", "In", "In", "In", "In", "In", "In", "In", "In", "In", "In", "In", "In", "In", "In", "In", "In", "In", "In", "In", "In", "In", "In", "In", "In", "In", "In", "In", "In", "In", "In", "In", "In", "In", "In", "In", "In", "In", "In", "In", "In", "In", "In", "In", "In", "In", "In", "In", "In", "In", "In", "In", "In", "In", "In"], "positions_A": [[2.904, 7.595, 25.043], [2.911, 7.572, 22.241], [2.901, 9.91, 26.318], [2.901, 9.899, 20.94], [0.897, 11.065, 25.039], [0.882, 11.058, 22.234], [0.899, 13.379, 26.314], [0.899, 13.359, 20.898], [-1.102, 14.535, 25.031], [-1.102, 14.516, 22.218], [-1.102, 16.846, 26.315], [-1.096, 16.844, 20.91], [6.91, 7.596, 25.033], [6.919, 7.588, 22.224], [6.907, 9.908, 26.316], [6.903, 9.907, 20.901], [4.904, 11.068, 25.038], [4.916, 11.072, 22.232], [4.905, 13.383, 26.313], [4.906, 13.377, 20.901], [2.9, 14.537, 25.03], [2.901, 14.53, 22.22], [2.901, 16.848, 26.314], [2.903, 16.84, 20.892], [10.915, 7.594, 25.034], [10.909, 7.577, 22.226], [10.914, 9.906, 26.316], [10.911, 9.891, 20.911], [8.911, 11.064, 25.038], [8.907, 11.062, 22.227], [8.914, 13.38, 26.312], [8.917, 13.369, 20.892], [6.909, 14.538, 25.034], [6.92, 14.52, 22.223], [6.907, 16.849, 26.316], [6.92, 16.842, 20.913], [-3.736, 8.229, 17.714], [-1.44, 5.815, 17.717], [-0.496, 9.03, 17.738], [-0.045, 0.208, 17.717], [0.863, 3.413, 17.681], [1.783, 6.628, 17.747], [2.736, 9.823, 17.789], [3.204, 1.022, 17.672], [4.103, 4.24, 17.686], [5.028, 7.431, 17.744], [6.436, 1.822, 17.72], [7.336, 5.035, 17.733], [9.653, 2.612, 17.724], [-3.292, 6.363, 14.994], [-0.98, 3.961, 14.994], [-0.055, 7.164, 14.994], [6.418, 8.766, 14.994], [1.332, 1.558, 14.994], [2.256, 4.762, 14.994], [3.181, 7.965, 14.994], [-2.367, 9.567, 14.994], [4.568, 2.359, 14.994], [5.493, 5.563, 14.994], [0.869, 10.368, 14.994], [7.805, 3.16, 14.994], [10.117, 0.758, 14.994], [9.136, 4.718, 12.341], [-0.573, 2.316, 12.341], [0.352, 5.519, 12.341], [6.825, 7.121, 12.341], [-4.272, 10.324, 12.341], [2.664, 3.117, 12.341], [3.588, 6.32, 12.341], [-1.96, 7.922, 12.341], [4.975, 0.714, 12.341], [5.9, 3.918, 12.341], [1.276, 8.723, 12.341], [8.212, 1.515, 12.341], [4.513, 9.524, 12.341], [9.544, 3.074, 9.709], [-0.166, 0.671, 9.709], [0.759, 3.874, 9.709], [7.232, 5.476, 9.709], [-3.865, 8.679, 9.709], [3.07, 1.472, 9.709], [3.995, 4.675, 9.709], [-1.553, 6.277, 9.709], [-0.628, 9.48, 9.709], [6.307, 2.273, 9.709], [1.683, 7.078, 9.709], [2.608, 10.281, 9.709], [4.92, 7.878, 9.709], [9.951, 1.429, 7.0], [6.252, 9.437, 7.0], [1.166, 2.229, 7.0], [7.639, 3.831, 7.0], [-3.458, 7.034, 7.0], [-2.533, 10.238, 7.0], [4.402, 3.03, 7.0], [-1.146, 4.632, 7.0], [-0.221, 7.835, 7.0], [6.714, 0.628, 7.0], [2.09, 5.433, 7.0], [3.015, 8.636, 7.0], [5.327, 6.234, 7.0]]}, "structure_after_dft": {"cell_A": [[12.021, 0.0, 0.0], [-6.011, 10.411, 0.0], [0.0, 0.0, 33.318]], "symbols": ["In", "In", "Se", "Se", "In", "In", "Se", "Se", "In", "In", "Se", "Se", "In", "In", "Se", "Se", "In", "In", "Se", "Se", "In", "In", "Se", "Se", "In", "In", "Se", "Se", "In", "In", "Se", "Se", "In", "In", "Se", "Se", "In", "In", "In", "In", "In", "In", "In", "In", "In", "In", "In", "In", "In", "In", "In", "In", "In", "In", "In", "In", "In", "In", "In", "In", "In", "In", "In", "In", "In", "In", "In", "In", "In", "In", "In", "In", "In", "In", "In", "In", "In", "In", "In", "In", "In", "In", "In", "In", "In", "In", "In", "In", "In", "In", "In", "In", "In", "In", "In", "In", "In", "In", "In", "In", "In"], "positions_A": [[2.902, 7.583, 24.987], [2.903, 7.58, 22.199], [2.904, 9.901, 26.251], [2.899, 9.904, 20.911], [0.894, 11.057, 24.987], [0.883, 11.066, 22.197], [0.904, 13.37, 26.258], [0.897, 13.371, 20.881], [-1.104, 14.521, 24.986], [-1.106, 14.521, 22.194], [-1.105, 16.837, 26.256], [-1.104, 16.842, 20.891], [6.908, 7.585, 24.982], [6.914, 7.589, 22.191], [6.908, 9.896, 26.26], [6.904, 9.905, 20.886], [4.911, 11.062, 24.987], [4.914, 11.074, 22.197], [4.908, 13.374, 26.26], [4.903, 13.378, 20.879], [2.905, 14.527, 24.981], [2.901, 14.534, 22.189], [2.899, 16.839, 26.258], [2.9, 16.844, 20.873], [10.91, 7.588, 24.983], [10.905, 7.588, 22.192], [10.914, 9.9, 26.26], [10.911, 9.9, 20.886], [8.91, 11.059, 24.988], [8.908, 11.064, 22.196], [8.913, 13.372, 26.264], [8.912, 13.373, 20.882], [6.913, 14.529, 24.987], [6.911, 14.526, 22.195], [6.905, 16.845, 26.257], [6.909, 16.844, 20.893], [-3.731, 8.162, 17.698], [-1.432, 5.709, 17.697], [-0.503, 8.913, 17.704], [-0.068, 0.162, 17.696], [0.872, 3.334, 17.685], [1.817, 6.53, 17.71], [2.706, 9.737, 17.723], [3.182, 0.943, 17.679], [4.113, 4.159, 17.681], [5.046, 7.384, 17.707], [6.395, 1.726, 17.699], [7.332, 4.962, 17.694], [9.617, 2.528, 17.704], [-3.292, 6.363, 14.989], [-0.98, 3.961, 14.989], [-0.055, 7.164, 14.989], [6.418, 8.766, 14.989], [1.332, 1.558, 14.989], [2.256, 4.762, 14.989], [3.181, 7.965, 14.989], [-2.367, 9.567, 14.989], [4.568, 2.359, 14.989], [5.493, 5.563, 14.989], [0.869, 10.368, 14.989], [7.805, 3.16, 14.989], [10.117, 0.758, 14.989], [9.136, 4.718, 12.364], [-0.573, 2.316, 12.364], [0.352, 5.519, 12.364], [6.825, 7.121, 12.364], [-4.272, 10.324, 12.364], [2.664, 3.117, 12.364], [3.588, 6.32, 12.364], [-1.96, 7.922, 12.364], [4.975, 0.714, 12.364], [5.9, 3.918, 12.364], [1.276, 8.723, 12.364], [8.212, 1.515, 12.364], [4.513, 9.524, 12.364], [9.544, 3.074, 9.751], [-0.166, 0.671, 9.751], [0.759, 3.874, 9.751], [7.232, 5.476, 9.751], [-3.865, 8.679, 9.751], [3.07, 1.472, 9.751], [3.995, 4.675, 9.751], [-1.553, 6.277, 9.751], [-0.628, 9.48, 9.751], [6.307, 2.273, 9.751], [1.683, 7.078, 9.751], [2.608, 10.281, 9.751], [4.92, 7.878, 9.751], [9.951, 1.429, 7.066], [6.252, 9.437, 7.066], [1.166, 2.229, 7.066], [7.639, 3.831, 7.066], [-3.458, 7.034, 7.066], [-2.533, 10.238, 7.066], [4.402, 3.03, 7.066], [-1.146, 4.632, 7.066], [-0.221, 7.835, 7.066], [6.714, 0.628, 7.066], [2.09, 5.433, 7.066], [3.015, 8.636, 7.066], [5.327, 6.234, 7.066]]}}], "notes_on_the_results": {"notes": ["in the slab's own method the sheet's conduction edge lies at −0.01 eV from the Fermi level, so with 0.1 eV of smearing electrons enter that band and hold the Fermi level there; the electron barrier then mostly shows how far the two methods' edges differ"]}, "run_times": ["starting structure from the learned potential PET-MAD, 2 runs (88 to 101 atoms): 19 to 31 s each on 16 vCPUs (AMD EPYC, Intel Xeon).", "r²SCAN+rVV10 relaxation in our DFT code (88 atoms): 575 s on 16 vCPUs (Intel Xeon).", "r²SCAN+rVV10 single point in our DFT code, 2 runs (88 to 101 atoms): 132 to 158 s each on 60 vCPUs (AMD EPYC).", "r²SCAN+rVV10 single points on the whole and its two parts in our DFT code (88 atoms): 209 s on 16 vCPUs (AMD EPYC).", "r²SCAN+rVV10 relaxation in our DFT code (101 atoms): 320 s on 60 vCPUs (AMD EPYC).", "r²SCAN+rVV10 single points on the whole and its two parts in our DFT code (101 atoms): 135 s on 60 vCPUs (AMD EPYC)."]}